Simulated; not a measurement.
{"formula": "KAl3(SO4)2(OH)6", "space_group": "R-3m", "property": "sound speeds, the Debye temperature, and rough estimates of the thermal conductivity", "method": {"name": "Christoffel's equation for sound, starting from the crystal as relaxed in r²SCAN+rVV10", "program": "dft", "run_in": "r²SCAN+rVV10", "by_quantity": ["Debye temperature, longitudinal speed of sound, transverse speed of sound: r²SCAN+rVV10, from the elastic constants"], "in_general": "The elastic constants, from strained cells in the ground state's own method, give the speeds and the Debye temperature. Cahill's model gives the conductivity of a glass, and Slack's formula a rough one for the crystal, with no scattering calculated and the anharmonicity guessed from Poisson's ratio. In our test on 51 measured crystals, with r²SCAN's elastic constants, Slack's was typically off by a factor of 2.6, either way. The ground state's own program gives the stresses. Our own scripts fit the elastic constants to them, and apply the published formulas."}, "values": {"longitudinal_sound_speed_of_a_polycrystal_in_km/s": 7.15, "shear_sound_speed_of_a_polycrystal_in_km/s": 4.44, "Debye_mean_of_the_sound_speeds_in_km/s": 4.81, "highest_sound_speed_in_any_direction_in_km/s": 8.41, "lowest_sound_speed_in_any_direction_in_km/s": 3.88, "acoustic_impedance_of_a_polycrystal_in_MRayl": 20.6, "Debye_temperature_from_the_elastic_constants_in_K": 684, "least_lattice_thermal_conductivity_at_300_K_by_Cahill's_model_in_W/(m_K)": 1.54, "lattice_thermal_conductivity_at_300_K_by_Slack's_formula_in_W/(m_K)": 8.9}, "structure": {"cell": {"a": 6.972, "c": 16.991}, "sites": [["K", "3a", 0, 0, 0], ["Al", "9d", 0.5, 0, 0.5], ["H", "18h", 0.1363, 0.8637, 0.5536], ["S", "6c", 0, 0, 0.3055], ["O", "6c", 0, 0, 0.3915], ["O", "18h", 0.1157, 0.8843, 0.7242], ["O", "18h", 0.1262, 0.8738, 0.1402]], "relaxed_in": "r²SCAN+rVV10", "starting_structure": "a measured one from the Crystallography Open Database"}, "notes_on_the_results": {"notes": ["Sound, from the elastic constants by the DFT code's r²SCAN+rVV10: in a polycrystal 7.15 km/s lengthwise and 4.44 in shear, from a bulk modulus of 71.6 GPa, a shear modulus of 57.0 GPa and a density of 2.89 g/cm³. Its acoustic impedance is 20.6 MRayl.", "The three waves' speeds in km/s are 8.39, 5.12 and 4.15 along a; 5.25, 4.21 and 4.21 along c. Over all directions they range from 3.88 to 8.41.", "Debye temperature: 684 K, from a mean speed of 4.81 km/s, which is over the single crystal's directions and weights the slowest waves most.", "Cahill's model gives 1.54 W/(m K) at 300 K for the conductivity that its lattice would have as a glass, which is roughly the least that it could have.", "Slack's formula gives 8.9 W/(m K) at 300 K, for 26 atoms in the primitive cell and a Grüneisen parameter of 1.23, which is only guessed from Poisson's ratio, 0.19. No scattering of phonons was calculated."]}, "run_times": {"this_calculation": ["r²SCAN+rVV10 relaxation in a fixed cell for the elastic constants, 5 runs (26 atoms, 108 k-points): from 9 s (6 steps) to 39 s (5 steps) on 16 vCPUs, summing to 93 s."]}}